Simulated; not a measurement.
{"formula": "Mn3FeRh12", "space_group": "P4/mmm", "property": "plasma frequency and Fermi velocity", "method": {"name": "r²SCAN", "program": "The DFT code and BoltzTraP2 26.3.1", "known_error": "In our tests on 28 metals, its plasma frequencies missed the measured ones by 13% in the median and were mostly too high, most of all in the magnets Fe and FeSn, at 1.7 and 2.6 times the measured."}, "notes": ["BoltzTraP2 interpolated the bands from 1539 irreducible k-points. The sums over the Fermi surface are at 300 K, without spin–orbit coupling. The plasma frequency is Drude's, unscreened. All electrons are taken to have one mean free path λ, which isn't calculated. Correlations that make electrons heavier are left out.", "These are the figures of the magnetic order that is given, and can change much with that order.", "The remaining notes are on the crystal's structure and ground state.", "r²SCAN puts the magnetic metals Cr, Fe and Co too low in energy beside many of their compounds, so one that has been made can seem unstable, most of all where that element is among its competing phases.", "r²SCAN can give a metal moments that are too large, or that the real one lacks, and can choose the wrong order."], "structure": {"cell": {"a": 3.788, "c": 15.225}, "sites": [["Mn", "1a", 0, 0, 0], ["Mn", "2g", 0, 0, 0.251], ["Fe", "1b", 0, 0, 0.5], ["Rh", "1c", 0.5, 0.5, 0], ["Rh", "1d", 0.5, 0.5, 0.5], ["Rh", "2h", 0.5, 0.5, 0.251], ["Rh", "4i", 0, 0.5, 0.1256], ["Rh", "4i", 0, 0.5, 0.3771]], "relaxed_in": "r²SCAN", "starting_structure": "a calculated one from the Alexandria database"}, "values": {"plasma_frequency_eV": 4.71, "rms_fermi_velocity_1e5_m_per_s": 3.5, "resistivity_times_mean_free_path_1e-16_ohm_m2": 8.48, "lowest_plasma_frequency_eV": 4.12, "highest_plasma_frequency_eV": 4.97, "resistivity_times_mean_free_path_along_best_axis_1e-16_ohm_m2": 7.73, "resistivity_times_mean_free_path_along_worst_axis_1e-16_ohm_m2": 10.5, "spin_polarisation_of_current_percent": -4}, "ground_state": {"method": "r²SCAN", "program": "dft", "energy_above_hull_meV_per_atom": 18, "magnetic_order": "ferrimagnetic"}, "notes_on_the_results": {"notes": ["The plasma frequency is 4.97 eV in the ab plane and 4.12 along c, with a root mean square of 4.71.", "The resistivity times λ is 7.73 × 10⁻¹⁶ Ω m² in the ab plane and 10.5 along c, with a harmonic mean of 8.48.", "The mean plasma frequency is 3.25 eV for the majority spin and 3.40 eV for the minority spin, which add in squares. In these sums the two spins have 0.44 and 0.50 states per eV and atom, with root-mean-square velocities of 3.54 and 3.47 × 10⁵ m/s. With one relaxation time, the current's spin polarisation is 4%, in favour of the minority spin."]}, "run_times": {"this_property": ["r²SCAN single point with band energies, 19 runs (16 atoms, 972 k-points, spin-polarised): from 26 s (bands at 45 k-points) to 1.8 min (bands at 160 k-points) on 16 vCPUs, summing to 24 min.", "BoltzTraP2, band interpolation and Boltzmann transport, 5 runs (16 atoms): from 5 s (39 bands, 45 irreducible k-points) to 34 s (40 bands, 1,539 irreducible k-points) on 4 vCPUs (Intel Xeon), summing to 64 s.", "Together these used 6.5 vCPU-hours."]}}